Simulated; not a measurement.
{"formula": "Sr3P3N7", "space_group": "P2/c", "property": "lattice thermal conductivity", "of": {"temperature_K": 300}, "method": {"name": "the phonons' Boltzmann equation with three-phonon, four-phonon and isotope scattering, and wave-like tunnelling between branches, on forces from r²SCAN", "program": "The DFT code, phono3py 4.13 and FourPhonon 1.3, with our own scripts for the force constants", "known_error": "In our test of r²SCAN near 300 K on 44 crystals that are bonded in three dimensions, it lay typically 13% above single crystals' measured values and 50% above polycrystals', and one in ten was off by a factor of 2."}, "notes": ["The crystal is taken as perfectly ordered, and any mixing of its elements on one kind of site, as in a solid solution, would usually lower the conductivity, and greatly if their masses differ widely.", "The conductivity is a mean over directions, for the perfect lattice as it is at 0 K, whether or not that survives to this temperature.", "The force constants were fitted to the forces in 70 randomly displaced supercells, with Born charges found by perturbation theory with r²SCAN.", "The strongest bonds set the cubic forces' share, which says little of a loosely held atom.", "The carriers' medians are weighted by the heat that each mode carries, and that of the free path needn't be the product of the other two. These medians follow whichever modes still carry the heat, so more scattering can raise them.", "The carriers' speed along a direction is only its part that way, and the figures that name no direction are of the mean.", "Branches are counted from the lowest at each wavevector.", "The phonons' mesh has 245 wavevectors, and a listed mode's share of the heat is that of all its equivalent wavevectors together. The modes nearest Γ also stand for the longer waves that the mesh misses, so their shares, and those of the lowest frequencies, depend on the mesh.", "Tunnelling between branches is in the conductivity, and is left out of the shares of the heat and of the medians.", "An element's sites are numbered in the order in which the structure lists them.", "Wavevectors q are in the reciprocal axes of the conventional cell.", "The remaining notes are on the crystal's structure and ground state.", "The gap in r²SCAN is typically 20 to 30% too narrow, by our tests."], "values": {"conductivity_W_per_m_K": 4.9, "conductivity_by_axis_W_per_m_K": {"a": 5.6, "b": 2.9, "c": 6.7}, "principal_conductivities_W_per_m_K": [2.9, 4.9, 7.0], "isotopically_pure_conductivity_W_per_m_K": 4.9, "conductivity_in_100_nm_grains_W_per_m_K": 3.3, "conductivity_by_axis_within_one_100_nm_grain_W_per_m_K": {"a": 3.5, "b": 1.8, "c": 4.8}, "frequency_below_which_heat_is_carried_in_100_nm_grains_cm-1": {"50%": 75, "90%": 523}, "percent_of_heat_by_the_lowest_three_branches_in_100_nm_grains": 54, "lattice_thermal_diffusivity_mm2_per_s": 2.4, "isochoric_heat_capacity_MJ_per_m3_K": 2.01, "heat_carriers": {"median_free_path_nm": 49, "median_speed_km_per_s": 3.3, "median_lifetime_ps": 13, "percent_of_heat_capacity_that_carries_half_the_heat": 0.62}, "heat_carriers_along_the_best_direction": {"median_speed_km_per_s": 2.4, "median_lifetime_ps": 8.2, "percent_of_heat_capacity_that_carries_half_the_heat": 0.74}, "heat_carriers_along_the_worst_direction": {"median_speed_km_per_s": 2.3, "median_lifetime_ps": 15, "percent_of_heat_capacity_that_carries_half_the_heat": 0.19}, "frequency_below_which_heat_is_carried_cm-1": {"50%": 61, "90%": 431}, "percent_of_heat_by_frequency_cm-1": {"0 to 100": 72, "100 to 200": 11, "200 to 300": 4, "300 to 400": 2, "400 to 500": 3, "500 to 600": 5, "over 600": 3}, "percent_of_heat_by_branch": {"1": 26, "2": 23, "3": 20, "4": 2, "5": 1, "6": 1, "7 to 78": 27}, "modes_that_carry_the_most_heat": [{"branch": 3, "at": "q = (0, 0, 1/7)", "equivalent_wavevectors": 2, "frequency_cm-1": 45, "speed_km_per_s": 6.6, "lifetime_ps": 33, "percent_of_heat": 4.6}, {"branch": 3, "at": "q = (1/7, 0, 0)", "equivalent_wavevectors": 2, "frequency_cm-1": 52, "speed_km_per_s": 7.1, "lifetime_ps": 21, "percent_of_heat": 3.6}, {"branch": 2, "at": "q = (0, 0, 1/7)", "equivalent_wavevectors": 2, "frequency_cm-1": 30, "speed_km_per_s": 4.5, "lifetime_ps": 48, "percent_of_heat": 3.1}, {"branch": 3, "at": "q = (1/7, 1/5, 0)", "equivalent_wavevectors": 4, "frequency_cm-1": 68, "speed_km_per_s": 5.3, "lifetime_ps": 15, "percent_of_heat": 3.1}, {"branch": 2, "at": "q = (0, 1/5, 1/7)", "equivalent_wavevectors": 4, "frequency_cm-1": 47, "speed_km_per_s": 4.0, "lifetime_ps": 24, "percent_of_heat": 2.7}, {"branch": 3, "at": "q = (0, 1/5, 0)", "equivalent_wavevectors": 2, "frequency_cm-1": 54, "speed_km_per_s": 5.7, "lifetime_ps": 18, "percent_of_heat": 2.7}, {"branch": 1, "at": "q = (1/7, 0, 0)", "equivalent_wavevectors": 2, "frequency_cm-1": 23, "speed_km_per_s": 3.6, "lifetime_ps": 54, "percent_of_heat": 2.4}, {"branch": 3, "at": "q = (0, 1/5, 1/7)", "equivalent_wavevectors": 4, "frequency_cm-1": 62, "speed_km_per_s": 4.8, "lifetime_ps": 13, "percent_of_heat": 2.1}], "heat_capacity_weighted_anharmonic_linewidth_percent_of_frequency": 1.3, "cubic_forces_at_classical_thermal_displacements_percent_of_harmonic": 12, "four_phonon_percent_of_heat_carrying_phonons_scattering": 7, "tunnelling_percent_of_conductivity": 6}, "structure": {"cell": {"a": 6.897, "b": 7.439, "c": 7.09, "beta": 104.86}, "sites": [["Sr", "2e", 0, 0.0387, 0.25], ["Sr", "4g", 0.2371, 0.3964, 0.9497], ["P", "2f", 0.5, 0.1313, 0.25], ["P", "4g", 0.3257, 0.2068, 0.5754], ["N", "2f", 0.5, 0.7004, 0.25], ["N", "4g", 0.1094, 0.283, 0.5694], ["N", "4g", 0.3267, 0.014, 0.0996], ["N", "4g", 0.3826, 0.2669, 0.3667]], "relaxed_in": "r²SCAN", "starting_structure": "a calculated one from the Open Quantum Materials Database"}, "ground_state": {"method": "r²SCAN", "program": "dft", "energy_above_hull_meV_per_atom": 0, "magnetic_order": "none"}, "notes_on_the_results": {"notes": ["The direction of the lowest principal value lies along b.", "The conductivity would be 8% higher without four-phonon scattering, and unchanged in the relaxation-time approximation.", "Our own correction for the longest sound waves, which phono3py's mesh samples poorly, gives 17% of the conductivity.", "The grains' walls are taken to scatter every phonon. The conductivity in grains includes 0.29 W/(m K) of tunnelling, which was calculated again with the walls' scattering added to the modes' widths. The values by axis within one grain include tunnelling.", "Tunnelling isn't calculated again for the mean values without four-phonon scattering and with one isotope of each element, but is held at 0.28 W/(m K).", "By the fitted force constants, the lowest optical mode at Γ is 82 cm⁻¹, moving the atoms mostly along b, with 99% of its kinetic energy on Sr (88% on Sr1 and 11% on Sr2); and the lowest mode of the waves that double the cell, at q = (0, 1/2, 0), is 38 cm⁻¹, with 54% of its kinetic energy on Sr (31% on Sr1 and 23% on Sr2), 23% on N and 22% on P (16% on P2). Under 40 cm⁻¹ the fit can be off by tens of cm⁻¹, and can hide a weak instability. A mode can be low because its atoms are heavy, so these shares needn't show which atom is held most loosely.", "A separate calculation of its harmonic spectrum, by frozen waves, found no imaginary mode at its own wavevectors."]}, "run_times": {"this_property": ["Drawing of randomly displaced supercells: 3 s on 4 vCPUs (Intel Xeon).", "r²SCAN single point, 74 runs: from 7 s (78 atoms, 4 k-points) to 37 s (130 atoms, 2×2×2 k-mesh) on 16 vCPUs (AMD EPYC), summing to 20 min.", "r²SCAN DFPT permittivity and Born charges with their ground state (26 atoms, 30 k-points, further k-points of its own for the field's response): 17 s on 16 vCPUs (AMD EPYC).", "phono3py and FourPhonon, phonon Boltzmann transport with three-phonon scattering and randomly sampled four-phonon processes, after a fit of force constants to given forces (26 atoms, 245 three-phonon q-points): 9.2 min on 16 vCPUs (AMD EPYC).", "Together these used 7.8 vCPU-hours."]}}